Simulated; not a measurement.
{"formula": "SrMgIn3", "space_group": "I-4m2", "property": "surface energy and work function", "of": {"face": "(1 0 1)", "terminations": ["half a plane of Sr, with Mg at 1.10 Å beneath it as cut", "half a plane of Sr, with In at 1.10 Å beneath it as cut"]}, "method": {"name": "r²SCAN on a slab", "program": "dft", "known_error": "In our r²SCAN tests, work functions were 0.2 eV too low on average and up to 0.7 (37 faces of 16 crystals), and five elements' mean surface energies within 21% of measurement; compounds' are untested."}, "notes": ["The surface stress is rough: in our test on one face of a metal, it went from 0.8 to 1.9 N/m with the mesh and the thickness.", "The cut leaves half of one plane on each side, and a face that ends in a whole plane can have very different values.", "The cut breaks 18.9 Sr–In (3.61 to 3.95 Å), 9.4 Mg–In (2.94 to 3.32 Å), 6.3 Sr–Mg (3.95 Å) and 3.1 In–In (2.94 Å) bonds per nm², for the two new faces together.", "The slab's two sides differ, so its energy and stress are their means, and any pair of numbers is in the order of the terminations.", "The slab is bare and stoichiometric. A learned potential (PET-OMat) chose its cut and starting positions, from which r²SCAN relaxed it, with its middle held. A reconstruction may have been missed, and no other thickness was tried."], "caution": "The crystal's structure or ground state is in some doubt; see the notes after the results.", "values": {"mean_surface_energy_J_per_m2": 0.74, "work_function_eV": [3.08, 3.3], "mean_tensile_surface_stress_averaged_over_directions_N_per_m": 0.5, "outer_atoms_move_out_from_slab_middle_A": [{"Sr": -0.36}, {"Sr": -0.28}]}, "structure": {"cell": {"a": 4.697, "c": 12.68}, "sites": [["Sr", "2a", 0, 0, 0], ["Mg", "2c", 0, 0.5, 0.25], ["In", "2d", 0, 0.5, 0.75], ["In", "4e", 0, 0, 0.389]], "relaxed_in": "r²SCAN", "starting_structure": "a calculated one from the Materials Project", "slab": {"atoms": 40, "thickness_A": 17.6, "surface_cell": {"a": 4.7, "b": 13.52, "gamma": 90.0}}}, "ground_state": {"method": "r²SCAN", "program": "dft", "energy_above_hull_meV_per_atom": 0, "magnetic_order": "none"}, "notes_on_the_results": {"notes": ["Another cut of this face gives 0.75 J/m², as the mean of its two sides.", "The remaining notes are on the crystal's structure and ground state.", "Learned potentials relaxed some other structures of this formula and put them higher, and DFT didn't calculate them, so one may still be lower."]}, "run_times": {"this_property": ["The learned potential PET-OMat, first guess at the structure, which DFT may not use (5 atoms): 12 s on 4 vCPUs (AMD EPYC).", "The learned potential PET-OMat, screening and relaxations of candidate slabs, 4 runs (at most 112 atoms): from 37 s (1 face) to 2.1 min (12 faces) on 16 vCPUs, summing to 4.4 min.", "r²SCAN relaxation in a fixed cell, 6 runs (cell with vacuum): from 17 s (10 atoms, 64 k-points, 5 steps) to 79 s (40 atoms, 24 k-points, 5 steps) on 16 vCPUs (AMD EPYC), summing to 4.4 min.", "r²SCAN single point, 8 runs: from 20 s (10 atoms, 720 k-points) to 1.7 min (40 atoms, 48 k-points, cell with vacuum) on 16 vCPUs (AMD EPYC), summing to 6.8 min.", "r²SCAN single point, 4 runs: from 40 s (10 atoms, 144 k-points, cell with vacuum) to 94 s (5 atoms, 1,656 k-points) on 4 vCPUs (AMD EPYC), summing to 4.3 min.", "Together these used 4.5 vCPU-hours.", "These runs were for 6 cuts of its faces together."]}}